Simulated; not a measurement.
{"material": "amorphous Mg₀.₈In₀.₂O₁.₁ on 4H-SiC", "family": "amorphous insulators on GaN and silicon carbide", "design": {"channel": "4H-SiC", "host": "Mg", "guest": "In", "share": 0.2, "nitrogen": 0}, "what": "one cell of amorphous Mg₀.₈In₀.₂O₁.₁", "formula": "In12Mg48O66", "method": "Quenched from the melt with the learned potential PET-MAD, which also gave the vibrations, and relaxed with its cell in r²SCAN (our DFT code). The gap with vibrations is from one snapshot, so its difference from the gap at rest is noisy. A gap is at Γ. It passes over one filled level for every 20 anions, and up to as many empty ones that are spread over fewer than ten atoms. The optical permittivity is from r²SCAN in VASP.", "check_against_measurements": {"summary": "Barriers for holes were compared with 18 photoemission values from three groups, mostly of simple oxides on GaN. A change of insulator within one group's values was 0.63 eV off, against 1.03 eV for predicting no change, but among the metal oxides alone it was hardly better than predicting no change. Barriers for electrons failed the same check (1.6 eV off, no better than no change), and oxynitrides, the interface's own dipole and the other properties are unchecked.", "properties": {"barrier for holes": {"bar": "missed, with an error in a change of 0.63 eV, where 0.5 was allowed and predicting no change gives 1.03", "least_change_taken_as_resolved": "0.65 eV"}}, "failed": {"barrier for electrons": "an error in a change of 1.63 eV, against a bar of 0.50 and 1.60 for predicting no change"}}, "known_limit": "Against 12 measured cases on GaN and SiC, ten of this method's conduction edges were within about 0.8 eV, as often high as low. MgO's was about 3 eV too low, and that of an oxide of Al and Ti 1.5 eV too high. So a change in the barrier for electrons between insulators was no better than predicting none.", "caveats": ["By our own rule, a cell is partly crystallised if its cations' strongest Bragg peak is over half a perfect crystal's. Glassy ones have 0.15 to 0.4 of it, and some lie between.", "The hybrid's gaps of these glasses can miss those of real films by about 2 eV either way. Silica's is 9.9 eV against a measured 8.9 (Afanas'ev and Stesmans, 2000), and MgO's barriers on GaN are 2.3 eV for holes and 0.1 for electrons, against a measured 1.2 and 2.8 (Supardan and colleagues, 2019)."], "quench_ps": 14.7, "partly_crystallised": false, "density_g_cm3": 3.882, "optical_permittivity_zz": 3.194, "gap_ev": {"r2scan": 2.567, "hse06": 3.543, "dielectric_dependent_pbe0": 4.859, "dielectric_dependent_pbe0_with_vibrations": 4.567}, "cations": {"In": {"anions_around": 5.083, "median_bond_angstrom": 2.131}, "Mg": {"anions_around": 4.542, "median_bond_angstrom": 2.011}}, "largest_force_left_ev_angstrom": 0.049, "structure_from_learned_potential": {"lattice_angstrom": [[11.54, 0.0, 0.0], [0.0, 11.54, 0.0], [0.0, 0.0, 11.54]], "sites_fractional": [["Mg", 0.2665, 0.4316, 0.1207], ["Mg", 0.7325, 0.8431, 0.5013], ["Mg", 0.6107, 0.6581, 0.0554], ["O", 0.0348, 0.6971, 0.1099], ["O", 0.5219, 0.6524, 0.205], ["O", 0.8276, 0.3946, 0.7522], ["In", 0.3271, 0.5638, 0.8954], ["O", 0.9606, 0.6921, 0.355], ["O", 0.3532, 0.7253, 0.5899], ["O", 0.8992, 0.8655, 0.5098], ["Mg", 0.2629, 0.0341, 0.5879], ["Mg", 0.5487, 0.3598, 0.0029], ["O", 0.0524, 0.3654, 0.6626], ["O", 0.2585, 0.4563, 0.5], ["Mg", 0.8835, 0.4423, 0.5924], ["Mg", 0.4428, 0.8161, 0.9638], ["Mg", 0.0448, 0.5201, 0.073], ["O", 0.5573, 0.8541, 0.0892], ["Mg", 0.1533, 0.498, 0.6255], ["O", 0.7595, 0.4794, 0.2634], ["Mg", 0.0471, 0.3601, 0.293], ["Mg", 0.1658, 0.7395, 0.0062], ["O", 0.4861, 0.876, 0.8047], ["Mg", 0.6928, 0.6124, 0.5641], ["O", 0.8734, 0.8843, 0.9932], ["O", 0.677, 0.0536, 0.0285], ["O", 0.7562, 0.9053, 0.286], ["O", 0.6392, 0.4953, 0.0266], ["Mg", 0.8884, 0.701, 0.0142], ["O", 0.2453, 0.6987, 0.3393], ["O", 0.6026, 0.3224, 0.2948], ["Mg", 0.0031, 0.9481, 0.0853], ["O", 0.7213, 0.6723, 0.8691], ["Mg", 0.6639, 0.2036, 0.172], ["O", 0.9595, 0.7099, 0.8502], ["Mg", 0.6312, 0.3851, 0.6445], ["O", 0.6855, 0.2331, 0.564], ["O", 0.3144, 0.7924, 0.0746], ["O", 0.1069, 0.6694, 0.592], ["O", 0.582, 0.364, 0.8266], ["O", 0.4667, 0.576, 0.4306], ["In", 0.7667, 0.3321, 0.392], ["Mg", 0.216, 0.7692, 0.4932], ["O", 0.9778, 0.3642, 0.132], ["Mg", 0.6571, 0.0428, 0.8554], ["Mg", 0.3434, 0.8161, 0.7319], ["Mg", 0.9497, 0.1264, 0.2517], ["Mg", 0.1544, 0.0262, 0.3377], ["O", 0.6115, 0.7782, 0.6042], ["In", 0.5175, 0.164, 0.5634], ["In", 0.8041, 0.4354, 0.0928], ["Mg", 0.044, 0.2415, 0.5144], ["O", 0.0705, 0.1915, 0.8595], ["O", 0.8574, 0.6097, 0.6313], ["Mg", 0.0578, 0.2406, 0.0338], ["Mg", 0.3983, 0.0419, 0.811], ["O", 0.1484, 0.4924, 0.2475], ["O", 0.1349, 0.9271, 0.9886], ["In", 0.7356, 0.8934, 0.1022], ["O", 0.1581, 0.938, 0.4925], ["O", 0.7043, 0.6985, 0.4084], ["Mg", 0.8584, 0.5737, 0.8085], ["In", 0.4388, 0.2513, 0.2633], ["O", 0.9436, 0.1333, 0.6107], ["O", 0.0778, 0.1894, 0.347], ["O", 0.4957, 0.2206, 0.0909], ["In", 0.3773, 0.7715, 0.2375], ["In", 0.7723, 0.0905, 0.643], ["O", 0.2587, 0.967, 0.7439], ["Mg", 0.2661, 0.956, 0.0876], ["Mg", 0.6942, 0.0476, 0.3536], ["O", 0.2994, 0.9777, 0.2531], ["O", 0.2959, 0.4736, 0.7375], ["O", 0.3852, 0.3965, 0.9627], ["Mg", 0.4186, 0.3441, 0.7811], ["Mg", 0.4284, 0.005, 0.3678], ["O", 0.4903, 0.8438, 0.3572], ["Mg", 0.7339, 0.3102, 0.8588], ["O", 0.7962, 0.1553, 0.823], ["Mg", 0.92, 0.859, 0.339], ["In", 0.093, 0.7574, 0.7493], ["O", 0.5705, 0.5512, 0.6812], ["Mg", 0.4915, 0.7393, 0.4885], ["Mg", 0.2918, 0.5276, 0.3512], ["Mg", 0.8709, 0.8576, 0.8231], ["O", 0.7349, 0.2785, 0.0294], ["Mg", 0.3086, 0.2965, 0.5134], ["O", 0.4273, 0.001, 0.5493], ["In", 0.5626, 0.501, 0.2935], ["In", 0.3367, 0.2136, 0.9905], ["O", 0.671, 0.0032, 0.5159], ["Mg", 0.6241, 0.7687, 0.7745], ["O", 0.3859, 0.0297, 0.9881], ["Mg", 0.815, 0.6335, 0.2948], ["O", 0.1999, 0.1918, 0.5866], ["O", 0.3871, 0.4253, 0.2447], ["O", 0.5499, 0.0943, 0.7358], ["O", 0.4843, 0.6537, 0.9181], ["Mg", 0.0089, 0.9726, 0.5805], ["Mg", 0.9492, 0.6988, 0.5246], ["O", 0.7908, 0.1741, 0.2928], ["Mg", 0.6267, 0.7758, 0.2756], ["O", 0.7206, 0.4529, 0.5156], ["O", 0.0132, 0.9206, 0.7429], ["O", 0.327, 0.2047, 0.8115], ["O", 0.7577, 0.7098, 0.143], ["Mg", 0.6037, 0.5418, 0.8536], ["O", 0.9013, 0.5306, 0.9781], ["O", 0.9431, 0.3676, 0.4396], ["O", 0.5534, 0.0801, 0.2625], ["In", 0.4072, 0.5335, 0.5973], ["O", 0.2001, 0.5535, 0.0166], ["O", 0.2444, 0.7275, 0.8412], ["Mg", 0.5607, 0.9398, 0.6455], ["Mg", 0.1201, 0.015, 0.8423], ["Mg", 0.1771, 0.2586, 0.7415], ["O", 0.9583, 0.114, 0.0823], ["O", 0.4545, 0.3319, 0.6092], ["Mg", 0.5175, 0.0307, 0.0997], ["Mg", 0.8249, 0.1337, 0.9918], ["Mg", 0.0959, 0.6574, 0.2628], ["Mg", 0.9437, 0.2539, 0.7532], ["O", 0.0162, 0.964, 0.2559], ["O", 0.2121, 0.2666, 0.1002], ["O", 0.3885, 0.1813, 0.4163], ["O", 0.7296, 0.9268, 0.754]]}, "structure_after_r2scan": {"lattice_angstrom": [[11.733, 0.266, -0.076], [0.266, 11.555, -0.051], [-0.076, -0.051, 11.367]], "sites_fractional": [["Mg", 0.2675, 0.4316, 0.1174], ["Mg", 0.7282, 0.8404, 0.4995], ["Mg", 0.6215, 0.6578, 0.0479], ["O", 0.0386, 0.7081, 0.1102], ["O", 0.5256, 0.6573, 0.1983], ["O", 0.831, 0.3919, 0.7574], ["In", 0.3277, 0.5668, 0.897], ["O", 0.957, 0.6905, 0.3567], ["O", 0.3505, 0.7258, 0.5914], ["O", 0.894, 0.8654, 0.517], ["Mg", 0.2607, 0.0309, 0.5894], ["Mg", 0.548, 0.3641, 0.0014], ["O", 0.0524, 0.3646, 0.663], ["O", 0.2551, 0.457, 0.4968], ["Mg", 0.8822, 0.4388, 0.5937], ["Mg", 0.4476, 0.8146, 0.9676], ["Mg", 0.0492, 0.5206, 0.0751], ["O", 0.5654, 0.8577, 0.0855], ["Mg", 0.1515, 0.4955, 0.6261], ["O", 0.7634, 0.4803, 0.2591], ["Mg", 0.0506, 0.3592, 0.2911], ["Mg", 0.173, 0.7429, 0.0134], ["O", 0.4842, 0.8739, 0.806], ["Mg", 0.6914, 0.6088, 0.5618], ["O", 0.8749, 0.8912, 0.996], ["O", 0.6821, 0.0577, 0.0328], ["O", 0.752, 0.9038, 0.2922], ["O", 0.6421, 0.4919, 0.0252], ["Mg", 0.8944, 0.7054, 0.0148], ["O", 0.2415, 0.6984, 0.339], ["O", 0.6087, 0.3273, 0.2855], ["Mg", 0.0066, 0.9415, 0.0912], ["O", 0.7124, 0.6644, 0.8724], ["Mg", 0.6696, 0.2025, 0.1627], ["O", 0.9491, 0.7131, 0.8439], ["Mg", 0.6226, 0.383, 0.6356], ["O", 0.6776, 0.229, 0.5661], ["O", 0.3209, 0.7941, 0.076], ["O", 0.1038, 0.6681, 0.5937], ["O", 0.5802, 0.3636, 0.8232], ["O", 0.4618, 0.5779, 0.4257], ["In", 0.7719, 0.3357, 0.3827], ["Mg", 0.2114, 0.7658, 0.4972], ["O", 0.9812, 0.3641, 0.1298], ["Mg", 0.6591, 0.0479, 0.8566], ["Mg", 0.3414, 0.815, 0.7375], ["Mg", 0.9498, 0.1261, 0.2531], ["Mg", 0.1502, 0.02, 0.341], ["O", 0.6114, 0.7779, 0.6044], ["In", 0.5143, 0.1625, 0.5668], ["In", 0.8098, 0.4348, 0.0859], ["Mg", 0.0444, 0.2391, 0.5125], ["O", 0.072, 0.1883, 0.8586], ["O", 0.8537, 0.6062, 0.6298], ["Mg", 0.0605, 0.2366, 0.0349], ["Mg", 0.3973, 0.0411, 0.8125], ["O", 0.1455, 0.4929, 0.2445], ["O", 0.1375, 0.9262, 0.9942], ["In", 0.7386, 0.8939, 0.1055], ["O", 0.1545, 0.9348, 0.4977], ["O", 0.7025, 0.6951, 0.4061], ["Mg", 0.8547, 0.5739, 0.8105], ["In", 0.4503, 0.2555, 0.264], ["O", 0.9418, 0.1333, 0.6059], ["O", 0.0782, 0.1864, 0.3446], ["O", 0.5026, 0.2219, 0.0853], ["In", 0.3738, 0.7705, 0.2449], ["In", 0.7737, 0.0888, 0.6387], ["O", 0.259, 0.9698, 0.7484], ["Mg", 0.2696, 0.9591, 0.0895], ["Mg", 0.6922, 0.0518, 0.3565], ["O", 0.2946, 0.973, 0.2598], ["O", 0.2956, 0.4791, 0.7362], ["O", 0.3855, 0.398, 0.9625], ["Mg", 0.4165, 0.344, 0.7801], ["Mg", 0.4268, 0.0077, 0.3678], ["O", 0.4885, 0.8436, 0.3604], ["Mg", 0.7333, 0.3076, 0.8549], ["O", 0.7969, 0.1492, 0.82], ["Mg", 0.9145, 0.8585, 0.3432], ["In", 0.0889, 0.7537, 0.7551], ["O", 0.566, 0.549, 0.672], ["Mg", 0.4886, 0.7385, 0.4931], ["Mg", 0.2907, 0.5265, 0.3481], ["Mg", 0.8747, 0.8691, 0.8231], ["O", 0.7456, 0.2761, 0.0265], ["Mg", 0.3052, 0.2953, 0.5117], ["O", 0.4238, 0.0041, 0.5513], ["In", 0.5625, 0.5055, 0.2861], ["In", 0.3412, 0.2171, 0.9909], ["O", 0.6663, 0.002, 0.5187], ["Mg", 0.6308, 0.7748, 0.7763], ["O", 0.3854, 0.0323, 0.9931], ["Mg", 0.815, 0.6325, 0.2935], ["O", 0.2008, 0.1913, 0.583], ["O", 0.3891, 0.428, 0.24], ["O", 0.5438, 0.0937, 0.742], ["O", 0.4801, 0.6508, 0.9174], ["Mg", 0.0076, 0.9697, 0.5821], ["Mg", 0.9455, 0.6958, 0.529], ["O", 0.7907, 0.1702, 0.2926], ["Mg", 0.6227, 0.7784, 0.2729], ["O", 0.7214, 0.4469, 0.5156], ["O", 0.0152, 0.923, 0.7475], ["O", 0.3273, 0.2078, 0.81], ["O", 0.7631, 0.711, 0.1401], ["Mg", 0.5988, 0.5414, 0.8464], ["O", 0.9065, 0.5365, 0.981], ["O", 0.9438, 0.3669, 0.4369], ["O", 0.5517, 0.0805, 0.2637], ["In", 0.4018, 0.5339, 0.594], ["O", 0.2003, 0.5579, 0.0165], ["O", 0.241, 0.7303, 0.8438], ["Mg", 0.5579, 0.9404, 0.6474], ["Mg", 0.1223, 0.0132, 0.8463], ["Mg", 0.176, 0.2543, 0.7421], ["O", 0.966, 0.1116, 0.0829], ["O", 0.4496, 0.3334, 0.6069], ["Mg", 0.5225, 0.0329, 0.0977], ["Mg", 0.8321, 0.1262, 0.991], ["Mg", 0.0932, 0.6598, 0.2658], ["Mg", 0.9454, 0.2518, 0.7522], ["O", 0.0105, 0.9603, 0.2645], ["O", 0.213, 0.2703, 0.0964], ["O", 0.3926, 0.1859, 0.4131], ["O", 0.727, 0.924, 0.7585]]}, "run_times": ["r²SCAN and HSE06 on the channel's crystal in our DFT code (8 atoms): 8 s on 16 vCPUs (Intel Xeon).", "melt, quench and vibrations of the glass with PET-MAD, 6 runs (126 atoms): 3,354 to 9,515 s each on 4 vCPUs (AMD EPYC).", "r²SCAN relaxation of the glass in our DFT code, 6 runs (126 atoms): 124 to 607 s each on 16 vCPUs (AMD EPYC, Intel Xeon).", "levels of the glass in our DFT code, once with HSE06 and twice with dielectric-dependent PBE0, 6 runs (126 atoms): 313 to 663 s each on 16 vCPUs (AMD EPYC, Intel Xeon).", "melt and quench of the insulator on the channel with PET-MAD, 10 runs (306 atoms): 791 to 1,915 s each on 16 vCPUs (AMD EPYC, Intel Xeon).", "r²SCAN relaxation of the stack in our DFT code, 10 runs (402 atoms): 242 to 2,061 s each on 16 vCPUs (AMD EPYC, Intel Xeon)."]}